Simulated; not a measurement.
{"formula": "La5Sn2N2", "space_group": "P4/mmm", "property": "plasma frequency and Fermi velocity", "method": {"name": "r²SCAN+rVV10", "program": "The DFT code and BoltzTraP2 26.3.1", "known_error": "In our tests on 28 metals, its plasma frequencies missed the measured ones by 13% in the median and were mostly too high, most of all in the magnets Fe and FeSn, at 1.7 and 2.6 times the measured."}, "notes": ["BoltzTraP2 interpolated the bands from 93 irreducible k-points. The sums over the Fermi surface are at 300 K, without spin–orbit coupling. The plasma frequency is Drude's, unscreened. All electrons are taken to have one mean free path λ, which isn't calculated. Correlations that make electrons heavier are left out."], "structure": {"cell": {"a": 5, "c": 10.038}, "sites": [["La", "1a", 0, 0, 0], ["La", "4i", 0, 0.5, 0.2834], ["Sn", "1c", 0.5, 0.5, 0], ["Sn", "1d", 0.5, 0.5, 0.5], ["N", "2g", 0, 0, 0.2394]], "relaxed_in": "r²SCAN+rVV10", "starting_structure": "a calculated one from the Alexandria database"}, "values": {"plasma_frequency_eV": 2.15, "rms_fermi_velocity_1e5_m_per_s": 3.83, "resistivity_times_mean_free_path_1e-16_ohm_m2": 42.1, "lowest_plasma_frequency_eV": 1.4, "highest_plasma_frequency_eV": 2.44, "resistivity_times_mean_free_path_along_best_axis_1e-16_ohm_m2": 33.6, "resistivity_times_mean_free_path_along_worst_axis_1e-16_ohm_m2": 85.3}, "ground_state": {"method": "r²SCAN+rVV10", "program": "dft", "energy_above_hull_meV_per_atom": 43, "magnetic_order": "none"}, "notes_on_the_results": {"notes": ["The plasma frequency is 2.44 eV in the ab plane and 1.40 along c, with a root mean square of 2.15. On their own k-mesh, these sums have 0.34 states per eV and atom at the Fermi level.", "The resistivity times λ is 33.6 × 10⁻¹⁶ Ω m² in the ab plane and 85.3 along c, with a harmonic mean of 42.1."]}, "run_times": {"this_property": ["r²SCAN+rVV10 single point with band energies (9 atoms, 192 k-points, bands at 40 k-points): 23 s on 4 vCPUs (AMD EPYC).", "r²SCAN+rVV10 single point with band energies, 2 runs (9 atoms, 192 k-points): 11 s (bands at 93 k-points) and 18 s (bands at 320 k-points) on 16 vCPUs (AMD EPYC).", "BoltzTraP2, band interpolation and Boltzmann transport, 2 runs (9 atoms): 2 s (6 bands, 93 irreducible k-points) and 3 s (5 bands, 40 irreducible k-points) on 4 vCPUs (AMD EPYC).", "Together these used 9.6 vCPU-minutes."]}}